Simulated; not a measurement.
{"formula": "LiCu6Al", "space_group": "P-6m2", "property": "Bader charges", "method": {"name": "r²SCAN, with Bader's analysis of the density", "program": "our DFT code", "known_error": "In our tests on over 100 crystals, our DFT code's and VASP's mean charges of an element differed by 0.01 e in the median, and by about 0.3 e at most, in perchlorates, where our DFT code's match a calculation with all the electrons."}, "notes": ["A Bader charge is not an oxidation state: in a salt it's usually smaller, and in an alloy it also counts how the atoms share the space.", "Our own script averages the atoms' charges, and gives any maximum of the density on a bond between two like atoms of a non-metal or metalloid to those atoms.", "Electrons between the atoms, as in an electride, count as an atom's unless the density has a maximum there."], "values": {"mean_charges_e": {"Li": 0.84, "Cu": -0.42, "Al": 1.66}, "mean_basin_volumes_Å3": {"Li": 3.0, "Cu": 14.1, "Al": 7.0}}, "structure": {"cell": {"a": 5.108, "c": 4.19}, "sites": [["Li", "1a", 0, 0, 0], ["Cu", "3j", 0.5015, 0.4985, 0], ["Cu", "3k", 0.8319, 0.1681, 0.5], ["Al", "1d", "1/3", "2/3", 0.5]], "relaxed_in": "r²SCAN", "starting_structure": "a calculated one from the Alexandria database"}, "ground_state": {"method": "r²SCAN", "program": "our DFT code", "energy_above_hull_meV_per_atom": 0, "magnetic_order": "none"}, "run_times": {"this_property": ["Our DFT code, r²SCAN single point with Bader charges (8 atoms, 1,200 k-points): 21 s on 4 vCPUs (AMD EPYC)."]}}